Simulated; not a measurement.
{"formula": "Cu2CdSiSeS3", "space_group": "Cm", "property": "point defect", "of": {"defect": "Al on Si's site"}, "method": {"name": "r²SCAN supercell at one k-point, searched from several starting structures in PBEsol, corrected for its size, and set against HSE06's band edges", "program": "VASP 6.6.1, with our DFT code for the band edges and the permittivity, and pydefect 0.10.1 for the correction", "known_error": "Twenty-four acceptors' levels were 0.26 eV from measured ones on average, and mostly too deep; formation energies were 0.5 eV off for Schottky and Frenkel pairs, nearly all in halides, and a like calculation of neutral oxygen vacancies was 0.8 eV off."}, "notes": ["Charges from +1 to −1 were calculated, in a supercell of 48 atoms whose images lie 10.1 Å apart. There, at one mean-value k-point, away from Γ, VASP relaxed eight defect structures with PBEsol, and then, with r²SCAN, the best at each charge that the defect held. A relaxation stops, often at its first step in the second functional, once it is predicted to gain under 4 meV more in the first or 8 meV in the second, and that gain is counted. One that runs out of steps may have up to 50 meV left. The size correction (after Kumagai and Oba) uses a static permittivity of 9.2 to 10.3 by axis.", "Only the nearest neighbours are listed, so longer bonds may be left out.", "The remaining notes are on the crystal's structure and ground state.", "r²SCAN puts Cu's and Ag's filled d levels too high, so such a compound's gap is typically 0.6 to 1.1 eV too narrow, and can close."], "structure": {"cell": {"a": 7.823, "b": 7.805, "c": 6.473, "beta": 126.49}, "sites": [["Cu", "4b", 0, 0.2357, 0], ["Cd", "2a", 0.4908, 0, 0.4784], ["Si", "2a", 0.9813, 0, 0.4806], ["Se", "2a", 0.3443, 0, 0.7537], ["S", "2a", 0.8945, 0, 0.7394], ["S", "4b", 0.3595, 0.2823, 0.2265]], "relaxed_in": "r²SCAN", "starting_structure": "a calculated one from the Open Quantum Materials Database"}, "values": {"host_band_gap_eV": 2.09, "stable_charges": [0, -1], "transition_levels": [{"charges": "0/-1", "above_valence_band_eV": 0.12, "below_conduction_band_eV": 1.97, "kind": "shallow acceptor"}], "formation_energy_with_fermi_level_at_valence_band_top_eV": {"0": 1.44, "-1": 1.56}, "formation_energy_with_fermi_level_in_mid_gap_eV": 0.51, "growth_for_these_energies": {"favours_the_defect": "most", "chemical_potentials_from_elements_at_0_K_eV": {"Al": -1.86, "Si": -0.28}, "in_equilibrium_with": ["the phases into which the crystal would decompose, in its place", "solid Cu₄Si from our own calculations", "solid SiS₂ from the Materials Project", "solid Cu₅Si₂S₇ (structure by analogy)", "solid CuAlS₂ from the Materials Project"]}}, "ground_state": {"method": "r²SCAN", "program": "our DFT code", "energy_above_hull_meV_per_atom": 14, "magnetic_order": "none"}, "notes_on_the_results": {"notes": ["Aligned by the mean electrostatic potential, HSE06's valence-band top lies 0.71 eV below r²SCAN's, and its conduction-band bottom 0.13 eV above r²SCAN's, whose gap is 1.25 eV with the supercell's settings. Unless it is said below, a deep level stays put while those edges move, so its depth changes by that edge's shift.", "The level (0/−1) is shallow: no deeper state of its hole was found by a search that began in PBEsol, and a hydrogen-like model with a calculated band mass of 0.87 free-electron masses binds it by roughly 0.12 eV.", "At a charge of −1, it has 3 S at 2.24 Å and 1 Se at 2.36 Å, where Si had 3 S at 2.15 Å and 1 Se at 2.28 Å.", "These energies put the crystal 14 meV per atom above its competing phases of other formulas, which is within the functional's error, so it is taken as level with them, which narrows the chemical potentials' range or fixes them.", "With the Fermi level less than 0.53 eV below the conduction-band bottom its energy is below zero, so it would form until it had pushed the Fermi level back."]}, "run_times": {"this_property": ["Our DFT code, r²SCAN single point (8 atoms, 60 k-points): 7 s on 4 vCPUs (AMD EPYC 9R45).", "Our DFT code, HSE06 single point with band energies (8 atoms, 100 k-points, bands at 3 k-points): 95 s on 16 vCPUs (AMD EPYC).", "Our DFT code, r²SCAN single point with band energies (8 atoms, 128 k-points, bands at 4 k-points): 14 s on 4 vCPUs (AMD EPYC).", "Our DFT code, r²SCAN DFPT Γ-point phonons, permittivity and Born charges with their ground state (8 atoms, 128 k-points, further k-points of its own for the field's response): 3.9 min on 16 vCPUs (Intel Xeon).", "pydefect, finite-size charge corrections, 7 runs: 2 to 3 s each on 4 vCPUs, summing to 16 s.", "Its runs, timed or not, include those on the perfect crystal, and any on an element, but not those behind its hull of competing phases."]}}